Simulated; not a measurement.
{"material": "amorphous TiO₂ on monolayer MoTe₂", "family": "amorphous insulators on monolayer channels", "design": {"channel": "MoTe2", "host": "Ti", "guest": null, "share": 0.4, "nitrogen": 0}, "what": "one periodic stack of amorphous TiO₂ and monolayer MoTe₂, with two interfaces", "formula": "Mo12Ti47H8O98Te24", "method": "A stack is periodic, with one perfect trigonal prismatic sheet of 12 formula units between the two faces of a film of the insulator. The film was melted and quenched alone by the learned potential PET-MAD, with every mass set to 25 u, and four hydrogens on each face, which extra anions balance (two H₂O in an oxide). Restraints kept it within 21 Å, the anions apart, and each hydrogen on an anion near its face. That potential, with D3's dispersion, laid the sheet on the film and set the stack's height. Then r²SCAN+rVV10 relaxed its atoms for up to about eight steps at Γ, and r²SCAN at one other k-point lined up the sheet and the film's middle by the potentials at their atoms. The insulator's edges are medians over 6 cells of the glass alone, which PET-MAD quenched and r²SCAN relaxed. They are from PBE0 with 1/ε∞ of exact exchange, in one snapshot of PET-MAD's zero-point and 300 K vibrations. The sheet is cut from the 2H crystal, as r²SCAN+rVV10 relaxes that. Its edges are the free sheet's in HSE06, each moved as spin–orbit coupling moves r²SCAN's. The code is our DFT code, but for the crystal, the spin–orbit shifts and the glass's ε∞, which are VASP's.", "check_against_measurements": {"summary": "This method failed its check, against 20 barriers for holes by photoemission on MoS₂ and WS₂ of one or more layers. A change of insulator was 1.31 eV off (root mean square), where 0.5 was allowed and predicting no change gives 1.28. The values were 1.0 eV off, and the worst, one each of TiO₂ and ZnO, 2.5 eV. Three changes of channel on silica were 0.95 eV off, against 0.57. Six conduction edges by internal photoemission were from 0.4 eV too low to 1.4 eV too high. These figures are from before hydrogen was tethered to the anions in the melt. The channel's gap, which the barrier for electrons subtracts, is unchecked, as are the density, the permittivity and the bonds.", "properties": {}}, "caveats": ["The barriers rest on the dipoles of the film's faces, which the potential and the assumed amount of hydrogen set, and the standard errors leave that out. The potential feels no long-range field, and nothing keeps a film unpolarised. So a stack's barriers are for the film's middle, between faces whose own can differ by 2 eV. An insulator that is grown on a sheet may meet it quite differently, and its screening of the sheet's gap isn't included.", "A stack has a gap if r²SCAN gives it over 0.3 eV at its one k-point. The others are averaged in, and the mean is unsound if they are the majority.", "By our own rule, a cell is partly crystallised if its cations' strongest Bragg peak is over half a perfect crystal's. Glassy ones have 0.15 to 0.4 of it, and some lie between.", "The hybrid's gaps of these glasses can miss those of real films by about 2 eV either way. Silica's is 9.9 eV against a measured 8.9 (Afanas'ev and Stesmans, 2000).", "The quick quench leaves defects in some films, such as molecules of water, or silicon with under four anions."], "this_stack": {"electron_barrier_ev": -0.116, "hole_barrier_ev": 3.403, "r2scan_gap_at_one_k_point_ev": 0.64}, "mean_of_all_stacks": {"electron_barrier_ev": -0.216, "hole_barrier_ev": 3.503, "percent_with_a_gap": 81.25}, "partly_crystallised": false, "strongest_bragg_peak_of_the_cations": 0.216, "closest_pair_across_without_hydrogen": {"atoms": "Te–O", "angstrom": 3.01}, "hydrogens_on_no_anion": 0, "quench_ps": 14.4, "structure_from_learned_potential": {"lattice_angstrom": [[12.271, 0.0, 0.0], [-6.135, 10.627, 0.0], [0.0, 0.0, 23.565]], "sites_fractional": [["Mo", 0.1488, 0.6597, 0.0629], ["Te", 0.8169, 0.3253, 0.9853], ["Te", 0.8167, 0.3255, 0.138], ["Mo", 0.3164, 0.9915, 0.0612], ["Te", 0.9833, 0.6577, 0.9851], ["Te", 0.9816, 0.6593, 0.1389], ["Mo", 0.1499, 0.1579, 0.0597], ["Te", 0.8161, 0.8251, 0.9848], ["Te", 0.8127, 0.8236, 0.1354], ["Mo", 0.3166, 0.4917, 0.0617], ["Te", 0.9807, 0.1571, 0.9854], ["Te", 0.9854, 0.1588, 0.1363], ["Mo", 0.4826, 0.8251, 0.0615], ["Te", 0.1495, 0.4936, 0.9873], ["Te", 0.1501, 0.4916, 0.1382], ["Mo", 0.4821, 0.3247, 0.0609], ["Te", 0.1494, 0.9899, 0.9846], ["Te", 0.1496, 0.9923, 0.1366], ["Mo", 0.6473, 0.657, 0.06], ["Te", 0.3163, 0.326, 0.9841], ["Te", 0.3141, 0.3225, 0.1366], ["Mo", 0.815, 0.9917, 0.0612], ["Te", 0.4813, 0.6582, 0.9846], ["Te", 0.4831, 0.6583, 0.1375], ["Mo", 0.65, 0.1589, 0.0617], ["Te", 0.3147, 0.8236, 0.9852], ["Te", 0.3171, 0.8262, 0.1382], ["Mo", 0.817, 0.4922, 0.0617], ["Te", 0.4831, 0.1581, 0.9851], ["Te", 0.4823, 0.1586, 0.1376], ["Mo", 0.9825, 0.8242, 0.0612], ["Te", 0.65, 0.4905, 0.9847], ["Te", 0.6483, 0.4919, 0.1372], ["Mo", 0.9828, 0.3253, 0.0617], ["Te", 0.6488, 0.9919, 0.9851], ["Te", 0.6499, 0.9922, 0.1382], ["O", 0.0801, 0.3311, 0.4312], ["Ti", 0.7225, 0.213, 0.4522], ["O", 0.3658, 0.1812, 0.5199], ["O", 0.4625, 0.1743, 0.6358], ["Ti", 0.4064, 0.506, 0.5259], ["Ti", 0.628, 0.4259, 0.5725], ["O", 0.9492, 0.1853, 0.6733], ["O", 0.3378, 0.9934, 0.4591], ["O", 0.9584, 0.2521, 0.325], ["Ti", 0.098, 0.3737, 0.3553], ["Ti", 0.8374, 0.0416, 0.4682], ["O", 0.7729, 0.1277, 0.7499], ["Ti", 0.5609, 0.1848, 0.6928], ["O", 0.196, 0.9726, 0.6045], ["O", 0.6194, 0.328, 0.7384], ["Ti", 0.4954, 0.2966, 0.4641], ["O", 0.2835, 0.5118, 0.8064], ["Ti", 0.6369, 0.279, 0.3411], ["O", 0.3786, 0.2383, 0.4053], ["O", 0.8756, 0.3376, 0.4823], ["Ti", 0.8917, 0.1339, 0.6], ["Ti", 0.9255, 0.4782, 0.4265], ["O", 0.6374, 0.1032, 0.511], ["O", 0.5554, 0.4551, 0.6396], ["Ti", 0.9673, 0.9861, 0.2915], ["O", 0.8976, 0.3755, 0.6932], ["O", 0.8636, 0.8328, 0.5385], ["O", 0.2421, 0.7214, 0.7497], ["Ti", 0.0877, 0.1461, 0.6778], ["O", 0.3813, 0.3904, 0.7286], ["Ti", 0.6517, 0.471, 0.7037], ["Ti", 0.7888, 0.7706, 0.7058], ["O", 0.7553, 0.9841, 0.6196], ["O", 0.0947, 0.5268, 0.4901], ["O", 0.476, 0.6898, 0.3013], ["O", 0.6236, 0.4364, 0.4331], ["O", 0.8924, 0.7931, 0.7623], ["Ti", 0.0999, 0.428, 0.8316], ["O", 0.0081, 0.7529, 0.5611], ["Ti", 0.0536, 0.3562, 0.5018], ["Ti", 0.6603, 0.5418, 0.3708], ["O", 0.2518, 0.1637, 0.6806], ["O", 0.5469, 0.6831, 0.5213], ["O", 0.2244, 0.5277, 0.3125], ["O", 0.6362, 0.608, 0.7266], ["O", 0.1969, 0.3347, 0.659], ["O", 0.3567, 0.88, 0.8226], ["O", 0.9705, 0.8702, 0.3533], ["O", 0.4202, 0.4548, 0.2519], ["O", 0.0657, 0.7022, 0.6753], ["Ti", 0.195, 0.4478, 0.6119], ["Ti", 0.923, 0.2775, 0.7432], ["Ti", 0.0159, 0.7423, 0.3672], ["Ti", 0.1946, 0.6581, 0.3394], ["O", 0.7908, 0.2104, 0.5887], ["O", 0.0879, 0.7977, 0.8223], ["O", 0.2448, 0.3489, 0.3459], ["O", 0.4224, 0.8063, 0.4945], ["O", 0.0523, 0.5014, 0.3755], ["Ti", 0.0589, 0.9161, 0.7769], ["O", 0.38, 0.5475, 0.4548], ["Ti", 0.2232, 0.1893, 0.362], ["Ti", 0.8591, 0.6998, 0.4959], ["O", 0.3364, 0.7895, 0.2906], ["O", 0.9541, 0.8674, 0.2405], ["O", 0.6996, 0.3445, 0.6222], ["O", 0.8849, 0.5907, 0.3787], ["O", 0.9575, 0.538, 0.5928], ["Ti", 0.287, 0.0424, 0.6714], ["Ti", 0.4951, 0.8304, 0.3343], ["O", 0.8103, 0.5721, 0.6827], ["Ti", 0.6053, 0.156, 0.5762], ["O", 0.2186, 0.4049, 0.5341], ["O", 0.7486, 0.6857, 0.4377], ["Ti", 0.4821, 0.7171, 0.4524], ["O", 0.2248, 0.8034, 0.5186], ["O", 0.2168, 0.6516, 0.5908], ["O", 0.1057, 0.3209, 0.8836], ["Ti", 0.0675, 0.9705, 0.4313], ["O", 0.3329, 0.8461, 0.6581], ["O", 0.1172, 0.9947, 0.5079], ["O", 0.1057, 0.1374, 0.4127], ["O", 0.8401, 0.9771, 0.3458], ["O", 0.4123, 0.6108, 0.7109], ["O", 0.7825, 0.3438, 0.3909], ["Ti", 0.1946, 0.743, 0.823], ["O", 0.539, 0.9018, 0.7359], ["Ti", 0.3863, 0.5178, 0.3149], ["Ti", 0.1998, 0.6831, 0.6714], ["O", 0.0227, 0.3617, 0.5892], ["Ti", 0.0122, 0.9162, 0.5773], ["O", 0.9445, 0.1633, 0.5193], ["Ti", 0.2709, 0.4527, 0.7292], ["O", 0.6499, 0.7239, 0.6328], ["O", 0.7329, 0.7, 0.3303], ["O", 0.1838, 0.9369, 0.7264], ["O", 0.0035, 0.7975, 0.446], ["Ti", 0.3914, 0.8929, 0.7459], ["O", 0.5036, 0.5173, 0.3624], ["O", 0.0337, 0.0409, 0.7336], ["O", 0.1252, 0.1095, 0.2956], ["O", 0.139, 0.5873, 0.8565], ["O", 0.0987, 0.0218, 0.8387], ["O", 0.0893, 0.7014, 0.3058], ["O", 0.6286, 0.9644, 0.3045], ["O", 0.6099, 0.8067, 0.398], ["Ti", 0.8722, 0.3745, 0.619], ["O", 0.4247, 0.0577, 0.73], ["O", 0.7114, 0.9307, 0.5095], ["O", 0.8765, 0.0603, 0.2516], ["O", 0.6112, 0.2915, 0.5254], ["O", 0.4749, 0.1588, 0.3182], ["O", 0.4275, 0.0014, 0.5659], ["O", 0.8983, 0.943, 0.442], ["O", 0.3606, 0.7201, 0.3953], ["O", 0.9174, 0.8139, 0.6459], ["O", 0.6538, 0.4246, 0.3172], ["O", 0.7123, 0.2028, 0.2939], ["O", 0.388, 0.539, 0.6037], ["Ti", 0.3202, 0.8353, 0.4416], ["O", 0.9355, 0.359, 0.8099], ["Ti", 0.3671, 0.831, 0.575], ["O", 0.509, 0.8286, 0.5963], ["O", 0.0177, 0.0646, 0.6083], ["Ti", 0.6925, 0.9969, 0.7017], ["O", 0.5612, 0.1958, 0.419], ["Ti", 0.2868, 0.0227, 0.5311], ["Ti", 0.5109, 0.5866, 0.6638], ["Ti", 0.9347, 0.6694, 0.6321], ["O", 0.165, 0.7442, 0.4037], ["Ti", 0.0802, 0.6426, 0.5329], ["Ti", 0.7711, 0.8145, 0.3833], ["O", 0.101, 0.3353, 0.7616], ["O", 0.7726, 0.1129, 0.4171], ["Ti", 0.8058, 0.0935, 0.3092], ["O", 0.7535, 0.892, 0.72], ["O", 0.4916, 0.4196, 0.5243], ["O", 0.1822, 0.5226, 0.6815], ["O", 0.7548, 0.5743, 0.5551], ["Ti", 0.645, 0.8258, 0.5731], ["O", 0.2133, 0.0156, 0.3771], ["O", 0.4243, 0.942, 0.3778], ["O", 0.9284, 0.5846, 0.485], ["Ti", 0.3905, 0.074, 0.3831], ["O", 0.6212, 0.0931, 0.6562], ["H", 0.3196, 0.8571, 0.2836], ["H", 0.8917, 0.7824, 0.2507], ["H", 0.4843, 0.4317, 0.2564], ["H", 0.6385, 0.1361, 0.2753], ["H", 0.1233, 0.9929, 0.8717], ["H", 0.3454, 0.5985, 0.8128], ["H", 0.3454, 0.3055, 0.712], ["H", 0.104, 0.2473, 0.8678]]}, "structure_after_r2scan": {"lattice_angstrom": [[12.271, 0.0, 0.0], [-6.135, 10.627, 0.0], [0.0, 0.0, 23.565]], "sites_fractional": [["Mo", 0.0935, 0.6182, 0.0475], ["Te", 0.761, 0.2793, 0.9702], ["Te", 0.7617, 0.2783, 0.1249], ["Mo", 0.2686, 0.9479, 0.0474], ["Te", 0.9265, 0.6121, 0.9701], ["Te", 0.9284, 0.6132, 0.1259], ["Mo", 0.0956, 0.1181, 0.0472], ["Te", 0.7616, 0.7789, 0.9702], ["Te", 0.7593, 0.7781, 0.1245], ["Mo", 0.2665, 0.4464, 0.047], ["Te", 0.9266, 0.1104, 0.9702], ["Te", 0.9282, 0.1122, 0.1239], ["Mo", 0.4245, 0.7757, 0.046], ["Te", 0.0934, 0.4469, 0.9748], ["Te", 0.0946, 0.4458, 0.1216], ["Mo", 0.4257, 0.275, 0.0488], ["Te", 0.0949, 0.9453, 0.975], ["Te", 0.097, 0.9472, 0.1215], ["Mo", 0.5938, 0.6163, 0.047], ["Te", 0.2653, 0.2793, 0.971], ["Te", 0.2613, 0.2798, 0.1251], ["Mo", 0.7643, 0.9449, 0.0475], ["Te", 0.4282, 0.6121, 0.9691], ["Te", 0.4277, 0.6143, 0.1239], ["Mo", 0.5948, 0.1162, 0.0475], ["Te", 0.26, 0.7804, 0.9699], ["Te", 0.2628, 0.78, 0.1241], ["Mo", 0.7665, 0.4464, 0.0482], ["Te", 0.4299, 0.1145, 0.9701], ["Te", 0.4296, 0.1123, 0.1256], ["Mo", 0.9229, 0.7736, 0.0481], ["Te", 0.5954, 0.4452, 0.9734], ["Te", 0.5957, 0.4474, 0.1226], ["Mo", 0.9229, 0.2738, 0.0471], ["Te", 0.5959, 0.947, 0.9719], ["Te", 0.5938, 0.9448, 0.1221], ["O", 0.1024, 0.3446, 0.4367], ["Ti", 0.7378, 0.2224, 0.4547], ["O", 0.3748, 0.1945, 0.5227], ["O", 0.4748, 0.1898, 0.6404], ["Ti", 0.4223, 0.5186, 0.5319], ["Ti", 0.6428, 0.4377, 0.5762], ["O", 0.96, 0.1945, 0.6765], ["O", 0.3509, 0.0041, 0.4631], ["O", 0.9719, 0.2613, 0.3345], ["Ti", 0.1148, 0.3842, 0.3605], ["Ti", 0.8537, 0.053, 0.473], ["O", 0.7777, 0.1416, 0.7521], ["Ti", 0.5747, 0.1987, 0.6965], ["O", 0.2102, 0.9884, 0.6083], ["O", 0.63, 0.3413, 0.7415], ["Ti", 0.5086, 0.3057, 0.4667], ["O", 0.2969, 0.4987, 0.8129], ["Ti", 0.6495, 0.2867, 0.3437], ["O", 0.3919, 0.2444, 0.4076], ["O", 0.8913, 0.3476, 0.4848], ["Ti", 0.9019, 0.1389, 0.6041], ["Ti", 0.9376, 0.4882, 0.4291], ["O", 0.6542, 0.1152, 0.5141], ["O", 0.5791, 0.4729, 0.6432], ["Ti", 0.9749, 0.9951, 0.2925], ["O", 0.9109, 0.3886, 0.6971], ["O", 0.8812, 0.8458, 0.5405], ["O", 0.255, 0.7403, 0.7555], ["Ti", 0.1006, 0.1581, 0.6818], ["O", 0.4118, 0.4267, 0.7184], ["Ti", 0.6659, 0.4884, 0.7098], ["Ti", 0.8032, 0.7888, 0.7101], ["O", 0.764, 0.9926, 0.6259], ["O", 0.1113, 0.5384, 0.4952], ["O", 0.491, 0.699, 0.3054], ["O", 0.6342, 0.4467, 0.4367], ["O", 0.9073, 0.8027, 0.7654], ["Ti", 0.1081, 0.4206, 0.837], ["O", 0.0228, 0.7643, 0.5654], ["Ti", 0.07, 0.3684, 0.5062], ["Ti", 0.6694, 0.5491, 0.3725], ["O", 0.267, 0.1817, 0.6849], ["O", 0.5582, 0.6951, 0.5267], ["O", 0.2379, 0.5383, 0.318], ["O", 0.6548, 0.6279, 0.7325], ["O", 0.2068, 0.3518, 0.6642], ["O", 0.3748, 0.8944, 0.8286], ["O", 0.9831, 0.8789, 0.3561], ["O", 0.413, 0.4614, 0.2497], ["O", 0.0757, 0.7148, 0.6802], ["Ti", 0.2088, 0.4668, 0.6159], ["Ti", 0.932, 0.2873, 0.7469], ["Ti", 0.028, 0.7524, 0.3695], ["Ti", 0.2075, 0.669, 0.3436], ["O", 0.8075, 0.2204, 0.592], ["O", 0.1054, 0.8086, 0.8264], ["O", 0.2566, 0.3567, 0.3484], ["O", 0.4346, 0.8158, 0.4988], ["O", 0.0654, 0.511, 0.3805], ["Ti", 0.0744, 0.9218, 0.781], ["O", 0.3958, 0.5542, 0.4596], ["Ti", 0.2362, 0.1971, 0.3626], ["Ti", 0.8742, 0.7117, 0.4987], ["O", 0.3478, 0.7971, 0.2961], ["O", 0.9455, 0.8767, 0.2395], ["O", 0.7127, 0.349, 0.6232], ["O", 0.8976, 0.5997, 0.3826], ["O", 0.9705, 0.5491, 0.5966], ["Ti", 0.3025, 0.0603, 0.6752], ["Ti", 0.5086, 0.8401, 0.3379], ["O", 0.8223, 0.5756, 0.6848], ["Ti", 0.6205, 0.1673, 0.5795], ["O", 0.2348, 0.4204, 0.5403], ["O", 0.7614, 0.6962, 0.4416], ["Ti", 0.4909, 0.7241, 0.4559], ["O", 0.2381, 0.8137, 0.5232], ["O", 0.2293, 0.6616, 0.5969], ["O", 0.1048, 0.2909, 0.8773], ["Ti", 0.0815, 0.9813, 0.4329], ["O", 0.3426, 0.8614, 0.6612], ["O", 0.1295, 0.0028, 0.5108], ["O", 0.1209, 0.1474, 0.4149], ["O", 0.85, 0.9818, 0.3472], ["O", 0.425, 0.6311, 0.7192], ["O", 0.7945, 0.3532, 0.3946], ["Ti", 0.2123, 0.7528, 0.8328], ["O", 0.547, 0.9131, 0.7392], ["Ti", 0.3963, 0.5265, 0.3151], ["Ti", 0.2128, 0.7008, 0.6778], ["O", 0.0386, 0.378, 0.5934], ["Ti", 0.0276, 0.9284, 0.5809], ["O", 0.9617, 0.1754, 0.524], ["Ti", 0.2813, 0.4696, 0.7326], ["O", 0.6619, 0.7367, 0.6385], ["O", 0.744, 0.7081, 0.3337], ["O", 0.2015, 0.9512, 0.7301], ["O", 0.0166, 0.808, 0.4491], ["Ti", 0.4019, 0.909, 0.753], ["O", 0.5137, 0.5225, 0.3628], ["O", 0.0445, 0.0459, 0.7335], ["O", 0.1373, 0.1143, 0.2987], ["O", 0.1543, 0.5888, 0.8528], ["O", 0.1108, 0.038, 0.8376], ["O", 0.1007, 0.7091, 0.3095], ["O", 0.6415, 0.9737, 0.3102], ["O", 0.6219, 0.8155, 0.4035], ["Ti", 0.8866, 0.3849, 0.6225], ["O", 0.4393, 0.0745, 0.7345], ["O", 0.7316, 0.9445, 0.5167], ["O", 0.8953, 0.0826, 0.2566], ["O", 0.6196, 0.2991, 0.5286], ["O", 0.4889, 0.165, 0.3216], ["O", 0.4406, 0.0146, 0.5695], ["O", 0.9115, 0.9548, 0.444], ["O", 0.3719, 0.7279, 0.4], ["O", 0.928, 0.8242, 0.6489], ["O", 0.6674, 0.4327, 0.3209], ["O", 0.7298, 0.2148, 0.2969], ["O", 0.4027, 0.5526, 0.6106], ["Ti", 0.3329, 0.8447, 0.4464], ["O", 0.9437, 0.3596, 0.815], ["Ti", 0.3782, 0.8434, 0.5802], ["O", 0.5193, 0.8405, 0.6016], ["O", 0.0303, 0.0748, 0.6118], ["Ti", 0.7, 0.0073, 0.7056], ["O", 0.5748, 0.2049, 0.422], ["Ti", 0.2999, 0.0365, 0.5342], ["Ti", 0.5191, 0.5985, 0.6727], ["Ti", 0.9456, 0.6804, 0.6357], ["O", 0.178, 0.7551, 0.4073], ["Ti", 0.0924, 0.6528, 0.5371], ["Ti", 0.7818, 0.8226, 0.3869], ["O", 0.1106, 0.3466, 0.7632], ["O", 0.787, 0.1207, 0.4207], ["Ti", 0.8203, 0.1064, 0.3142], ["O", 0.7669, 0.9082, 0.7268], ["O", 0.5075, 0.4327, 0.5294], ["O", 0.1992, 0.5409, 0.6883], ["O", 0.7715, 0.5857, 0.5586], ["Ti", 0.655, 0.835, 0.5791], ["O", 0.2257, 0.0223, 0.3803], ["O", 0.4402, 0.9508, 0.384], ["O", 0.9444, 0.5958, 0.4886], ["Ti", 0.4041, 0.0818, 0.3863], ["O", 0.631, 0.1038, 0.6579], ["H", 0.3322, 0.859, 0.2787], ["H", 0.8695, 0.7956, 0.2428], ["H", 0.4916, 0.4734, 0.2346], ["H", 0.6621, 0.1566, 0.2723], ["H", 0.1276, 0.0132, 0.8743], ["H", 0.3638, 0.5778, 0.827], ["H", 0.3783, 0.3456, 0.6986], ["H", 0.1059, 0.2215, 0.8577]]}, "definitions": "The barrier for holes is the channel's valence edge less the insulator's, and that for electrons is the insulator's conduction edge less the channel's. By our own rule, the glass's valence edge passes over one filled level for every 20 anions, which in oxides usually puts it 0.2 to 0.7 eV under the highest, and with nitrogen can put it further. Its conduction edge passes over up to as many empty levels that are spread over fewer than ten atoms.", "run_times": ["r²SCAN and HSE06 on the channel in our DFT code, 2 runs (3 to 12 atoms): 17 to 235 s each on 16 vCPUs (AMD EPYC, Intel Xeon).", "melt, quench and vibrations of the glass with PET-MAD, 6 runs (105 atoms): 1,273 to 3,228 s each on 4 vCPUs (AMD EPYC, Intel Xeon).", "r²SCAN relaxation of the glass in our DFT code, 6 runs (105 atoms): 143 to 1,404 s each on 16 vCPUs (AMD EPYC, Intel Xeon).", "levels of the glass in our DFT code, once with HSE06 and twice with dielectric-dependent PBE0, 6 runs (105 atoms): 282 to 732 s each on 16 vCPUs (AMD EPYC).", "melt and quench of the film with PET-MAD, 16 runs (153 atoms): 1,891 to 3,538 s each on 4 vCPUs (AMD EPYC).", "relaxation of the sheet on the film with PET-MAD and D3, 16 runs (189 atoms): 398 to 730 s each on 4 vCPUs (AMD EPYC, Intel Xeon).", "r²SCAN+rVV10 relaxation of the stack in our DFT code, 16 runs (189 atoms): 118 to 312 s each on 16 vCPUs (AMD EPYC, Intel Xeon)."]}